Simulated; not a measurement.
{"formula": "GaRhF6", "space_group": "R-3", "property": "effective masses", "method": {"name": "r²SCAN without spin–orbit coupling or phonons, as the bare bands' conductivity masses, averaged over each edge's carriers at 300 K", "program": "The DFT code and BoltzTraP2 26.3.1"}, "notes": ["A carrier's mass is the harmonic mean over directions.", "The distance to the next band is the least at one k-point, among the states within 0.1 eV of the edge.", "Coordinates of k are in the reciprocal axes of the conventional cell.", "The remaining notes are on the crystal's structure and ground state.", "In our tests on compounds of Rh, Ir, Pd, Pt or Au with oxygen or a halogen, the gap in r²SCAN was typically 30 to 50% narrower than HSE06's, which may itself be too wide."], "caution": "Some of these results are doubtful; see the notes after them.", "structure": {"cell": {"a": 4.899, "c": 13.388}, "sites": [["Ga", "3a", 0, 0, 0], ["Rh", "3b", 0, 0, 0.5], ["F", "18f", 0.009, 0.3591, 0.7478]], "relaxed_in": "r²SCAN", "starting_structure": "a calculated one, made by putting other elements into a structure from the Materials Project or the Crystallography Open Database and relaxing it with the learned potential PET-OMat"}, "values": {"electron_mass_mₑ": 2.8, "electron_masses_by_direction_mₑ": {"in the ab plane": 3.7, "along c": 1.9}, "electron_density_of_states_mass_mₑ": 6.2, "effective_density_of_conduction_states_at_300_K_per_cm3": 3.8e+20, "conduction_bottom_at": "zone-boundary point k = (0, 0.5, 1)", "distance_to_the_next_conduction_band_eV": 0.43, "hole_mass_mₑ": 9.5, "hole_masses_by_direction_mₑ": {"in the ab plane": 12, "along c": 6.8}, "hole_density_of_states_mass_mₑ": 16, "effective_density_of_valence_states_at_300_K_per_cm3": 1.6e+21, "valence_top_at": "zone-boundary point k = (0, 0.5, 1)", "distance_to_the_next_valence_band_eV": 0.03}, "ground_state": {"method": "r²SCAN", "program": "dft", "energy_above_hull_meV_per_atom": 25, "magnetic_order": "none"}, "notes_on_the_results": {"notes": ["The gap of these bands, 2.25 eV, is well under HSE06's with spin–orbit coupling, 4.06, but HSE06 can overstate the gaps of such compounds, so either may be the nearer."], "on_the_method": {"known_error": "We have no test on bands as narrow as its holes', whose masses depend strongly on the functional, and whose real carriers often hop as small polarons."}}, "run_times": {"this_property": ["r²SCAN single point with band energies, 2 runs (8 atoms, 100 k-points): 10 s (bands at 114 k-points) and 14 s (bands at 268 k-points) on 4 vCPUs (AMD EPYC).", "r²SCAN single point with band energies, 2 runs (8 atoms, 100 k-points, bands at 320 k-points): 7 s each on 16 vCPUs (AMD EPYC).", "BoltzTraP2, band interpolation and Boltzmann transport (8 atoms, 5 bands, 358 irreducible k-points): 11 s on 4 vCPUs (AMD EPYC).", "Together these used 6.1 vCPU-minutes."]}}